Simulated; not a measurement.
{"formula": "MgRhSb", "space_group": "F-43m", "property": "plasma frequency and Fermi velocity", "method": {"name": "r²SCAN", "program": "The DFT code and BoltzTraP2 26.3.1", "known_error": "In our tests on 28 metals, its plasma frequencies missed the measured ones by 13% in the median and were mostly too high, most of all in the magnets Fe and FeSn, at 1.7 and 2.6 times the measured."}, "notes": ["BoltzTraP2 interpolated the bands from 120 irreducible k-points. The sums over the Fermi surface are at 300 K, without spin–orbit coupling. The plasma frequency is Drude's, unscreened. All electrons are taken to have one mean free path λ, which isn't calculated. Correlations that make electrons heavier are left out."], "values": {"plasma_frequency_eV": 6.72, "rms_fermi_velocity_1e5_m_per_s": 7.87, "resistivity_times_mean_free_path_1e-16_ohm_m2": 8.8}, "structure": {"cell": {"a": 6.201}, "sites": [["Mg", "4a", 0, 0, 0], ["Rh", "4c", 0.25, 0.25, 0.25], ["Sb", "4b", 0.5, 0.5, 0.5]], "relaxed_in": "r²SCAN", "starting_structure": "a calculated one, made by putting other elements into a structure from the Materials Project or the Crystallography Open Database and relaxing it with the learned potential PET-OMat"}, "ground_state": {"method": "r²SCAN", "program": "dft", "energy_above_hull_meV_per_atom": 31, "magnetic_order": "none"}, "notes_on_the_results": {"notes": ["On their own k-mesh, these sums have 0.56 states per eV and atom at the Fermi level."]}, "run_times": {"this_property": ["r²SCAN single point with band energies, 3 runs (3 atoms, 9×9×9 k-mesh): from 6 s (bands at 56 k-points) to 14 s (bands at 320 k-points) on 4 vCPUs (AMD EPYC), summing to 28 s.", "BoltzTraP2, band interpolation and Boltzmann transport, 2 runs (3 atoms, 3 bands): 7 s (56 irreducible k-points) and 8 s (120 irreducible k-points) on 4 vCPUs (AMD EPYC).", "Together these used 2.9 vCPU-minutes."]}}